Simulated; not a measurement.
{"formula": "Nd2Zr2O7", "space_group": "Fd-3m", "property": "the optical frequencies, with the atoms that move in each", "method": {"name": "lattice dynamics at Γ, starting from the crystal as relaxed in r²SCANh", "program": "our DFT code", "run_in": "r²SCANh", "as_run": ["Our DFT code calculated the vibrations at Γ by perturbation theory in r²SCANh, for the relaxed crystal. The force constants come from a coarser k-mesh than usual, and are corrected by the change that r²SCAN shows between the two."], "in_general": "The harmonic frequencies at the zone centre of the primitive cell are calculated in the ground state's own method and magnetic order, for a metal or an insulator. They leave out the longitudinal shift, anharmonicity and the rest of the zone, so they can't show that a crystal is stable. Against 15 or more crystals' measurements, r²SCAN's and HSE06's highest frequency was typically 2 or 3% off, more if soft. Our DFT code gives the force constants, or VASP the forces on displaced atoms, from which our own scripts take them. The scripts impose the crystal's symmetry and the acoustic sum rule, and find the modes.", "caveats": ["Our PAW files hold the 4f electrons of Nd in the core, as those of a trivalent ion, so its 4f moments and levels are left out unless a method treats that shell by name."]}, "notes": ["Our DFT code calculated the vibrations at Γ by perturbation theory in r²SCANh, for the relaxed crystal. The force constants come from a coarser k-mesh than usual, and are corrected by the change that r²SCAN shows between the two."], "values": {"lowest_optical_vibration_at_Γ_in_cm⁻¹": 47, "highest_vibration_at_Γ_without_the_longitudinal_shift_in_cm⁻¹": 762}, "structure": {"origin_choice": 2, "cell": {"a": 10.691}, "sites": [["Nd", "16c", 0, 0, 0], ["Zr", "16d", 0.5, 0.5, 0.5], ["O", "8a", 0.125, 0.125, 0.125], ["O", "48f", 0.4158, 0.125, 0.125]], "relaxed_in": "r²SCANh", "starting_structure": "a measured one from the Crystallography Open Database"}, "notes_on_the_results": {"notes": ["Optical vibrations at Γ in cm⁻¹, each with the element that has the largest share of its kinetic energy: 47 (×3, 99% Nd), 87 (×2, 91% Nd), 96 (×3, 44% Nd), 126 (×3, 80% Nd), 136 (×3, 94% Zr), 137 (×2, 66% O), 196 (×3, 50% Zr), 223 (×3, 94% O), 241 (75% Nd), 253 (×3, 100% O), 292 (×3, 97% O), 298 (86% Zr), 310 (×3, 100% O), 329 (×2, 100% O), 332 (×3, 51% Zr), 370 (84% O), 391 (×3, 90% O), 392 (×2, 60% Zr), 416 (×3, 100% O), 498 (100% O), 505 (×3, 90% O), 539 (×3, 100% O), 565 (×3, 100% O), 569 (×3, 98% O), 762 (×3, 100% O). In a polar crystal these are the transverse frequencies.", "Each element's frequency in cm⁻¹, if one of its atoms moved in every primitive cell, all in step, with the other atoms held, as a root mean square over sites and directions: Nd 141, Zr 241 and O 435. The root mean square of all the frequencies at Γ, with the three acoustic ones as zero, is 366 cm⁻¹."]}, "run_times": {"this_calculation": ["Our DFT code, r²SCANh DFPT Γ-point phonons with their ground state (22 atoms, 16 k-points): 12 min on 16 vCPUs (AMD EPYC).", "Our DFT code, r²SCAN DFPT Γ-point phonons with their ground state, 2 runs (22 atoms): 44 s (16 k-points) and 59 s (3×3×3 k-mesh) on 16 vCPUs (AMD EPYC).", "Together these used 3.7 vCPU-hours."]}}